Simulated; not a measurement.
{"formula": "Y3PdAl3Ge2", "space_group": "P-62m", "property": "relaxed structure and formation energy", "method": {"name": "r²SCAN", "program": "dft", "known_error": "On alloys and other crystals with few anions or none in our tests, it missed measured formation enthalpies by 0.05 eV per atom and volumes by 1.5% on average. Its competing phases and elements may have used any of our builds. Put on one zero, their energies agreed within 0.13 meV per atom in nine of ten, but about one magnetic run in fifty ended in another state."}, "notes": ["A learned potential took the relaxation's first steps, and DFT finished it. No distortion of lower symmetry was looked for, except any that an order of spins or orbitals brings, so the crystal may be unstable against one.", "The hull is built from a list of measured and predicted phases of these elements, in the same method. Most of those were relaxed by a learned potential and then loosely by DFT, which in a few left the potential's cell as it was.", "In our tests the cohesive energies of 22 transition metals missed by 0.4 eV per atom on average, and a compound carries its elements' errors in proportion.", "The states at the Fermi level are averaged over about 0.1 eV.", "The formation energy is relative to hcp Y (ferromagnetic in r²SCAN, unlike the real metal; the moments lower that metal by about 40 meV per Y atom), fcc Pd (ferromagnetic in r²SCAN, unlike the real metal; the moments lower that metal by about 10 meV per Pd atom), fcc Al and diamond Ge.", "Our list of phases has no other structure of this formula, so none was compared."], "structure": {"cell": {"a": 6.967, "c": 4.248}, "sites": [["Y", "3f", 0.4146, 0, 0], ["Pd", "1a", 0, 0, 0], ["Al", "3g", 0.7683, 0, 0.5], ["Ge", "2d", "1/3", "2/3", 0.5]], "relaxed_in": "r²SCAN", "before_relaxation": {"source": "a calculated one from the Open Quantum Materials Database", "space_group": "P-62m", "cell": {"a": 6.997, "c": 4.255}, "sites": [["Y", "3f", 0.415, 0, 0], ["Pd", "1a", 0, 0, 0], ["Al", "3g", 0.7676, 0, 0.5], ["Ge", "2d", "1/3", "2/3", 0.5]]}}, "values": {"formation_energy_eV_per_atom": -0.887, "energy_above_hull_meV_per_atom": 0, "cohesive_energy_eV_per_atom": 4.78, "band_gap_eV": 0.0, "states_at_fermi_level_per_eV_per_atom": 0.37, "unenhanced_sommerfeld_coefficient_mJ_per_K2_per_mol_of_atoms": 0.87, "density_g_per_cm3": 5.57, "volume_Å3_per_atom": 19.84, "magnetic_order": "none", "dimensions_of_bonding": 3, "is_polar": false, "nearest_neighbours_Å": {"Pd–Al": 2.67, "Al–Ge": 2.75, "Y–Pd": 2.89}, "neighbours": {"Y": "1 Pd at 2.89 Å, 4 Ge at 2.99 Å, 6 Al (2 at 3.25 and 4 at 3.29 Å) and 4 Y at 3.63 Å", "Pd": "6 Al at 2.67 Å and 3 Y at 2.89 Å", "Al": "2 Pd at 2.67 Å, 2 Ge at 2.75 Å, 2 Al at 2.80 Å and 6 Y (2 at 3.25 and 4 at 3.29 Å)", "Ge": "3 Al at 2.75 Å and 6 Y at 2.99 Å"}, "lowest_mixture_of_other_formulas": [{"formula": "Y4Pd9Al24", "space_group": "P-1", "share_of_atoms": 0.457, "formation_energy_eV_per_atom": -0.752, "structure_is_by_analogy": true}, {"formula": "Y4Ge3", "space_group": "I-43d", "share_of_atoms": 0.302, "formation_energy_eV_per_atom": -1.013, "structure_is_by_analogy": true}, {"formula": "YGe", "space_group": "Cmcm", "share_of_atoms": 0.185, "formation_energy_eV_per_atom": -0.977, "structure_is_from": "the Materials Project"}, {"formula": "YAl2", "space_group": "Fd-3m", "share_of_atoms": 0.056, "formation_energy_eV_per_atom": -0.581, "structure_is_from": "the Materials Project"}], "energy_above_that_mixture_meV_per_atom": -24}, "notes_on_the_results": {"notes": ["The relaxed crystal is itself among the listed phases, one from OQMD.", "No lower state came from starting with parallel spins. The first, coarse run had moments, which died in the relaxation."]}, "run_times": {"relaxation_and_ground_state": ["The learned potential PET-MAD, first guess at the structure, which DFT may not use (9 atoms): 10 s on 4 vCPUs (AMD EPYC).", "r²SCAN single point, 5 runs (9 atoms): from 11 s (200 k-points, light settings) to 17 s (96 k-points, spin-polarised) on 4 vCPUs (AMD EPYC), summing to 70 s.", "r²SCAN relaxation, 3 runs (9 atoms): from 13 s (588 k-points, 4 steps) to 15 s (243 k-points, spin-polarised, 5 steps) on 16 vCPUs (AMD EPYC), summing to 43 s.", "r²SCAN single point with band energies (9 atoms, 324 k-points, bands at 134 k-points): 12 s on 16 vCPUs (AMD EPYC).", "Together these used 20 vCPU-minutes."]}}